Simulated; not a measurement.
{"formula": "Sr6IrPt", "space_group": "Amm2", "property": "relaxed structure and formation energy", "method": {"name": "r²SCAN+rVV10", "program": "our DFT code", "known_error": "On layered crystals in our tests, it missed measured formation enthalpies by 0.08 eV per atom and volumes by 1.9% on average. Its competing phases and elements may have used any of our builds. Put on one zero, their energies agreed within 0.13 meV per atom in nine of ten, but about one magnetic run in fifty ended in another state."}, "notes": ["A learned potential took the relaxation's first steps, and DFT finished it. No distortion of lower symmetry was looked for, except any that an order of spins or orbitals brings, so the crystal may be unstable against one.", "The values with spin–orbit coupling rest on a further run, with no atom moved. All the others leave it out. In our tests on six compounds, our DFT code and VASP differed by 0.01 eV per atom on average in the coupling's effect on the formation energy.", "The hull is built from a list of measured and predicted phases of these elements, in the same method. Most of those were relaxed by a learned potential and then loosely by DFT, which in a few left the potential's cell as it was.", "In our tests the cohesive energies of 22 transition metals missed by 0.4 eV per atom on average, and a compound carries its elements' errors in proportion.", "The states at the Fermi level are averaged over about 0.1 eV.", "A label such as Sr1 counts that element's sites, in the structure's order.", "The formation energy is relative to fcc Sr (ferromagnetic in r²SCAN+rVV10, unlike the real metal; the moments lower that metal by about 8 meV per Sr atom), fcc Ir and fcc Pt.", "Our list of phases has no other structure of this formula, so none was compared."], "caution": "Some of these results are doubtful; see the notes after them.", "values": {"formation_energy_eV_per_atom": -0.327, "energy_above_hull_meV_per_atom": 29, "cohesive_energy_eV_per_atom": 3.5, "band_gap_eV": 0.0, "states_at_fermi_level_per_eV_per_atom": 0.6, "unenhanced_sommerfeld_coefficient_mJ_per_K2_per_mol_of_atoms": 1.42, "density_g_per_cm3": 5.18, "volume_Å3_per_atom": 36.57, "magnetic_order": "none", "formation_energy_with_spin_orbit_eV_per_atom": -0.299, "band_gap_with_spin_orbit_eV": 0.0, "states_at_fermi_level_with_spin_orbit_per_eV_per_atom": 0.63, "dimensions_of_bonding": 2, "is_polar": true, "nearest_neighbours_Å": {"Sr–Ir": 3.0, "Sr–Pt": 3.05}, "neighbours": {"Sr1": "2 Ir at 3.00 Å (91° apart) and 6 Sr (4 at 3.88 and 2 at 3.98 Å)", "Sr2": "2 Pt at 3.05 Å (89° apart) and 6 Sr (4 at 3.97 and 2 at 4.08 Å)", "Sr3": "2 Ir at 3.12 Å, 1 Pt at 3.42 Å and 6 Sr at 3.45 to 3.98 Å", "Sr4": "2 Pt at 3.17 Å, 1 Ir at 3.33 Å and 5 Sr (1 at 3.64, 2 at 3.70 and 2 at 3.88 Å)", "Ir": "8 Sr (2 at 3.00, 4 at 3.12 and 2 at 3.33 Å)", "Pt": "8 Sr (2 at 3.05, 4 at 3.17 and 2 at 3.42 Å)"}, "lowest_mixture_of_other_formulas": [{"formula": "Sr6Ir", "space_group": "Pnma", "share_of_atoms": 0.467, "formation_energy_eV_per_atom": -0.128, "structure_is_from": "Alexandria"}, {"formula": "Sr7Pt3", "space_group": "Pnma", "share_of_atoms": 0.417, "formation_energy_eV_per_atom": -0.628, "structure_is_from": "the Materials Project"}, {"formula": "SrIr", "space_group": "P6_3/mmc", "share_of_atoms": 0.117, "formation_energy_eV_per_atom": -0.297, "structure_is_by_analogy": true}], "energy_above_that_mixture_meV_per_atom": 29}, "structure": {"cell": {"a": 9.85, "b": 4.283, "c": 13.872}, "sites": [["Sr", "2a", 0, 0, 0], ["Sr", "2b", 0.5, 0, 0.1717], ["Sr", "4c", 0.1753, 0, 0.7416], ["Sr", "4c", 0.3154, 0, 0.4346], ["Ir", "2a", 0, 0, 0.3484], ["Pt", "2b", 0.5, 0, 0.828]], "relaxed_in": "r²SCAN+rVV10", "before_relaxation": {"source": "a calculated one from the Open Quantum Materials Database", "space_group": "Amm2", "cell": {"a": 9.946, "b": 4.314, "c": 13.75}, "sites": [["Sr", "2a", 0, 0, 0], ["Sr", "2b", 0.5, 0, 0.168], ["Sr", "4c", 0.1768, 0, 0.7389], ["Sr", "4c", 0.3139, 0, 0.4338], ["Ir", "2a", 0, 0, 0.3458], ["Pt", "2b", 0.5, 0, 0.8271]]}}, "notes_on_the_results": {"notes": ["The strongest bonds, judged by their lengths, form layers, and the shortest contact between those is Sr–Sr at 4.32 Å.", "The relaxed crystal is itself among the listed phases, one from OQMD.", "No moments survive from a start with parallel spins.", "The Sr–Sr contact of 4.32 Å isn't counted as a bond, but is at most 5% longer than the bonds in Sr metal, so the crystal's bonding may well be three-dimensional after all."]}, "run_times": {"relaxation_and_ground_state": ["The learned potential PET-MAD, first guess at the structure, which DFT may not use (8 atoms): 15 s on 4 vCPUs (AMD EPYC).", "Our DFT code, r²SCAN+rVV10 single point, 3 runs (8 atoms): from 17 s (120 k-points, light settings) to 64 s (48 k-points, spin-polarised) on 4 vCPUs (AMD EPYC), summing to 2.1 min.", "Our DFT code, r²SCAN+rVV10 relaxation, 2 runs (8 atoms): 13 s (324 k-points, 4 steps) and 15 s (144 k-points, 5 steps) on 16 vCPUs (AMD EPYC).", "Our DFT code, r²SCAN+rVV10 single point with band energies (8 atoms, 162 k-points, bands at 166 k-points): 16 s on 16 vCPUs (AMD EPYC).", "Our DFT code, r²SCAN+rVV10 single point with density of states (8 atoms, 81 k-points, 648-point k-mesh for the density of states): 10 s on 16 vCPUs (AMD EPYC).", "Our DFT code, r²SCAN+rVV10+SOC single point with density of states (8 atoms, 81 k-points, 648-point k-mesh for the density of states): 21 s on 16 vCPUs (AMD EPYC).", "Together these used 30 vCPU-minutes."]}}